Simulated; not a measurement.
{"formula": "La2SiO4Se", "space_group": "Pbcm", "property": "point defect", "of": {"defect": "Mg on La's site", "site": ["La", "4d", 0.3754, 0.5381, 0.25]}, "method": {"name": "r²SCAN supercell at one k-point, searched from several starting structures in PBEsol, corrected for its size, and set against HSE06's band edges", "program": "VASP 6.6.1, with our DFT code for the band edges and the permittivity, and pydefect 0.10.1 for the correction", "known_error": "Twenty-four acceptors' levels were 0.26 eV from measured ones on average, and mostly too deep, and localised holes were up to 0.8 eV too deep; formation energies were 0.5 eV off for Schottky and Frenkel pairs, nearly all in halides, and a like calculation of neutral oxygen vacancies was 0.8 eV off."}, "notes": ["The remaining notes are on the crystal's structure and ground state.", "The gap in r²SCAN is typically 20 to 30% too narrow, by our tests."], "caution": "Some of these results are doubtful; see the notes after them.", "values": {"host_band_gap_eV": 3.75, "stable_charges": [1, 0, -1], "further_charges_may_be_stable": true, "transition_levels": [{"charges": "+1/0", "above_valence_band_eV": null, "below_conduction_band_eV": null}, {"charges": "0/-1", "above_valence_band_eV": 0.8, "below_conduction_band_eV": 2.95, "kind": "hole localised at the defect"}], "formation_energy_with_fermi_level_at_valence_band_top_eV": {"+1": 0.76, "0": 1.33, "-1": 2.13}, "formation_energy_with_fermi_level_in_mid_gap_eV": 0.25, "growth_for_these_energies": {"favours_the_defect": "most", "chemical_potentials_from_elements_at_0_K_eV": {"Mg": -3.84, "La": -6.41}, "in_equilibrium_with": ["elemental Se", "solid Mg₂SiO₄ from the Materials Project"]}, "unpaired_electrons": {"+1": 0, "0": 1, "-1": 0}, "capture_of_a_carrier": {"charge_before": 0, "captures": "electron", "zero_phonon_line_eV": 2.95, "relaxation_energy_eV": 0.93, "mean_phonon_energy_meV": 26, "huang_rhys_factor": 35.1, "classical_barrier_to_nonradiative_capture_eV": 1.1, "emission_peak_if_radiative_eV": 2.02, "emission_width_at_300_K_eV": 0.54}}, "structure": {"cell": {"a": 6.303, "b": 7.346, "c": 11.221}, "sites": [["La", "4c", 0.1067, 0.25, 0], ["La", "4d", 0.3754, 0.5381, 0.25], ["Si", "4c", 0.6114, 0.25, 0], ["O", "8e", 0.2341, 0.5789, 0.0325], ["O", "8e", 0.4529, 0.2313, 0.6154], ["Se", "4d", 0.0803, 0.8989, 0.25]], "relaxed_in": "r²SCAN", "starting_structure": "a calculated one from the Materials Project"}, "ground_state": {"method": "r²SCAN", "program": "our DFT code", "energy_above_hull_meV_per_atom": 0, "magnetic_order": "none"}, "notes_on_the_results": {"notes": ["Charges from +3 to −1 were calculated, in a supercell of 64 atoms whose images lie 9.7 Å apart. There, at one mean-value k-point, away from Γ, VASP relaxed 16 defect structures with PBEsol, and then, with r²SCAN, the best at each charge that the defect held. A relaxation stops, often at its first step in the second functional, once it is predicted to gain under 4 meV more in the first or 8 meV in the second, and that gain is counted. One that runs out of steps may have up to 50 meV left. The size correction (after Kumagai and Oba) uses a static permittivity of 16 to 32 by axis. Of two sites it is on the one that is lowest at a charge of −1, by 0.34 eV in PBEsol. Its other charges were started only there, and on another site its levels may differ.", "Aligned by the mean electrostatic potential, HSE06's valence-band top lies 0.29 eV below r²SCAN's, and its conduction-band bottom 0.53 eV above r²SCAN's, whose gap is 2.93 eV with the supercell's settings. Unless it is said below, a deep level stays put while those edges move, so its depth changes by that edge's shift.", "The level (+1/0) isn't settled, since if the localised hole comes out too deep, it comes out too near the valence band. The crossing (+1/−1) doesn't depend on that, and lies 0.68 eV above the valence-band top. At the level (0/−1) the hole is localised on a pair of Se that were 3.69 Å apart. Its energy is taken from the orbital that it empties, in the distorted cell with that orbital filled, since r²SCAN would spread it out, and moves with the valence-band top from r²SCAN to HSE06.", "At a charge of −1, it has 4 O at 2.14 to 2.19 Å and 1 Se at 2.69 Å, where La had 6 O at 2.51 to 2.61 Å and 2 Se at 3.05 to 3.24 Å (of which 2 O are now 3.24 Å away and 2 Se are now 4.04 to 4.07 Å away), and lies 0.9 Å off the site. At a charge of +1, it has 4 O at 2.11 to 2.20 Å and 1 Se at 2.68 Å, where La had 6 O at 2.51 to 2.61 Å and 2 Se at 3.05 to 3.24 Å (of which 2 O are now 3.40 Å away and 2 Se are now 3.85 to 4.09 Å away), and lies 0.9 Å off the site, and one Se atom has moved 1.2 Å off its site, and two Se have formed a bond of 2.39 Å. At a charge of +2, with one unpaired electron and 86% of the atoms' spin on two Se, it has 4 O at 2.13 to 2.17 Å and 1 Se at 2.78 Å, where La had 6 O at 2.51 to 2.61 Å and 2 Se at 3.05 to 3.24 Å (of which 2 O are now 3.46 Å away and 2 Se are now 3.51 to 3.92 Å away), and lies 0.9 Å off the site, and one Se atom has moved 1.2 Å off its site, and two Se have formed a bond of 2.39 Å. At a charge of 0 the defect has the localised hole. It is shared by two Se, which close from 3.69 to 3.08 Å and hold 44% and 33% of its orbital.", "At a charge of +3 it or the atoms near it can rearrange, but the best such structure that was found misses being stable by 0.12 eV where it comes nearest: it has 6 O at 2.19 to 2.94 Å and 1 Se at 3.01 Å, where La had 6 O at 2.51 to 2.61 Å and 2 Se at 3.05 to 3.24 Å (of which 1 Se is now 4.13 Å away), and lies 0.3 Å off the site, and 4 Se atoms have moved 0.7 to 0.8 Å off their sites, and two Se have formed a bond of 2.38 Å.", "At a charge of 0 the defect can capture an electron from the conduction-band bottom, which frees 2.95 eV. The atoms then move, by 7.1 amu^½ Å in mass-weighted distance, and give 0.93 eV to phonons, so the emission peaks at 2.02 eV. Of that relaxation, 0.25 eV is the correction for the cell's size, mostly for the ions' polarisation beyond it. The motion and its forces are only those within the cell. By the forces that set off that motion, the phonons' mean energy is 26 meV, and so the Huang–Rhys factor is 35. That makes the band 0.37 eV wide at half its height in the cold, and 0.54 eV at 300 K. The two states' parabolas cross 1.1 eV up, which is the classical barrier to capture without light. Any error in HSE06's gap passes into these energies. Stiff modes rule the phonons' mean energy, so the Huang–Rhys factor is a lower bound. In our tests in GaN, this method's emission peaks were 0.15 to 0.9 eV too low.", "At a charge of +3 at least one starting structure didn't settle, or rearranged the whole cell, and is left out. Much of the conduction-band bottom lies on La, whose 4f levels r²SCAN misplaces, so the defect's levels are less sure than usual.", "At a charge of +2 the last hole lies on the host, is repelled by the defect, and is bound by less than the valence-band top moves from r²SCAN to HSE06, so that charge isn't counted. By this method a hole also traps itself in the perfect crystal, by 0.40 eV, so no more than the rest of its depth binds it to the defect. Whether a charge more positive than +1 is stable isn't known, since that turns on an energy that this method can't give.", "These numbers aren't settled, and are only for information. With the Fermi level at the valence-band top, the formation energy came out at 0.80 eV at a charge of +3 and 0.68 eV at +2. Counted from the valence-band top, the runs put the level (+2/+1) at 0.09 eV and the level (+1/0) at 0.57 eV.", "O₂ is taken as no richer than at 1000 K and 1 bar, and all else is at 0 K. With the Fermi level less than 1.62 eV below the conduction-band bottom its energy is below zero, so it would form until it had pushed the Fermi level back.", "The charge 0 is stable by only 0.12 eV, which is within this method's error, so it may not be stable at all. This Mg has no valence electron left to give once the defect's charge is −1, so at +1 the further holes are on the host's atoms. Only the nearest neighbours are listed, so longer bonds may be left out. HSE06 often makes so wide a gap too narrow, by a few tenths of an eV or, in the widest, by over 2 eV, so levels may lie further from one edge or both than is given, and one just inside the true gap may be missed. The edges' error also passes into the formation energies of charged states, and of those with a shallow or localised carrier."]}, "run_times": {"this_property": ["Our DFT code, r²SCAN single point (32 atoms, 16 k-points): 63 s on 4 vCPUs (AMD EPYC 7R43).", "Our DFT code, HSE06 single point (32 atoms, 16 k-points): 3.7 min on 16 vCPUs (Intel Xeon).", "Our DFT code, r²SCAN single point with band energies (32 atoms, 54 k-points, bands at 4 k-points): 17 s on 16 vCPUs (Intel Xeon).", "Our DFT code, r²SCAN DFPT Γ-point phonons, permittivity and Born charges with their ground state (32 atoms, 36 k-points, further k-points of its own for the field's response): 3.6 min on 16 vCPUs (AMD EPYC).", "pydefect, finite-size charge corrections, 28 runs: 2 to 3 s each on 4 vCPUs (AMD EPYC), summing to 70 s.", "Its runs, timed or not, include those on the perfect crystal, and any on an element, but not those behind its hull of competing phases."]}}